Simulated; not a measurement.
{"formula": "GaCrSbO6", "space_group": "P4_2nm", "property": "refractive index and optical absorption", "method": {"name": "r²SCAN+U by independent particles, moved to HSE06's gap, without excitons, local fields, phonons or spin–orbit coupling", "program": "dft", "known_error": "We have no test on magnets, and in our tests on 54 other crystals with direct gaps over 1.2 eV, it missed the refractive index measured below the gap by 3% on average."}, "notes": ["The onsets share the error of HSE06's gap. In our tests on 44 magnetic insulators of 3d metals, HSE06 missed the measured gap, mostly an edge of absorption, by 0.7 eV on average, and was usually too wide.", "The remaining notes are on the crystal's structure and ground state.", "r²SCAN+U can choose the wrong magnetic order, or give one to a crystal that really has none."], "caution": "Some of these results are doubtful; see the notes after them.", "structure": {"cell": {"a": 4.528, "c": 9.055}, "sites": [["Ga", "2a", 0, 0, 0], ["Cr", "2a", 0, 0, 0.3319], ["Sb", "2a", 0, 0, 0.6651], ["O", "4c", 0.1921, 0.1921, 0.1686], ["O", "4c", 0.1942, 0.1942, 0.4945], ["O", "4c", 0.2029, 0.2029, 0.8325]], "relaxed_in": "r²SCAN+U (U = 1 eV on Cr)", "starting_structure": "a calculated one from the Alexandria database"}, "values": {"refractive_index_at_long_wavelengths": 2.25, "electronic_permittivity": 5.06, "refractive_index_at_589_nm": 2.46, "refractive_index_at_589_nm_by_polarisation": {"across c": 2.44, "along c": 2.5}, "birefringence_at_long_wavelengths": 0.058, "birefringence_at_589_nm": 0.058, "abbe_number": null, "onset_of_direct_absorption_at_1_per_μm_eV": 2.35, "onset_above_band_gap_eV": 0.17, "onset_of_direct_absorption_at_10_per_μm_eV": 2.8, "direct_absorption_at_589_nm_per_μm": 0, "efficiency_of_an_ideal_solar_cell_0.5_μm_thick_by_direct_absorption_percent": 14.0}, "ground_state": {"method": "r²SCAN+U", "program": "dft", "energy_above_hull_meV_per_atom": 27, "magnetic_order": "antiferromagnetic", "kind_of_order_is_decided_in_this_method": false}, "notes_on_the_results": {"notes": ["Every transition is moved up by 1.40 eV, which makes the least direct gap 2.35 eV, as in HSE06. The band gap in HSE06 is 2.18 eV, and without phonons nothing is absorbed between the two.", "The transition across r²SCAN+U's least direct gap is forbidden or nearly so: its Kane energy 2|p|²/m is under 0.01 eV. No transition at that point up to 3.0 eV higher has a mean Kane energy of 1 eV.", "The polarisations' onsets lie close together: their spread, from where one reaches 1 per μm to where all do, is 0.02 eV.", "Up to 9 eV, the mean ε₂, smoothed, has peaks of 4.4 at 3.4 eV, 3.1 at 5.2 eV, 5.3 at 6.9 eV and 4.3 at 8.2 eV.", "The mean index rises by 0.0555 from 656 to 486 nm, for an Abbe number of 26.3, which doesn't count, since the crystal absorbs at or near those wavelengths.", "Sunlight (AM1.5G) offers 10.9 mA/cm² above the band gap of 2.18 eV, of which a film 500 nm thick on a mirror, with no reflection at its front, absorbs 8.1 by direct transitions. With only the radiative loss of a perfect absorber with that gap, a film's efficiency would be 14.0%. That is as uncertain as the absorption near the edge.", "The shift exceeds the gap that it corrects, so the strength of the absorption near the edge is uncertain. Where that absorption is strong, the index is uncertain too, even at long wavelengths. In a magnet one shift for all transitions is crude, and those within an ion's own shell, which colour many such crystals, are missing. If p, d or f levels of Sb form a band edge, spin–orbit coupling mixes them, which can brighten a weak or forbidden transition, though not one that parity forbids.", "The remaining notes are on the crystal's structure and ground state.", "The magnetic order is undecided, since the lowest states are too close to rank with confidence.", "The gap depends on the order: in r²SCAN+U and on the same k-points, another state, with a net moment of 2.0 μB per formula unit, has a gap that is 0.29 eV narrower.", "In our tests on oxides of tetravalent or pentavalent Cr, so narrow a gap in r²SCAN with a U was typically a quarter of HSE06's. So it may be several times too narrow, though the only one that we could set against measurement was too wide."]}, "run_times": {"this_property": ["HSE06 single point with band energies (36 atoms, 32 k-points, bands at 4 k-points, spin-polarised): 2.4 min on 32 vCPUs (AMD EPYC).", "r²SCAN+U single point with independent-particle optics, 2 runs (36 atoms, 100 k-points, spin-polarised): 44 s (1 k-point for the optics, 64 empty bands) and 17 min (109 empty bands) on 16 vCPUs (AMD EPYC).", "Together these used 6.0 vCPU-hours."]}}